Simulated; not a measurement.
{"formula": "Ni15CuGe4", "space_group": "P4/mmm", "property": "relaxed structure and formation energy", "method": {"name": "r²SCAN", "program": "dft", "known_error": "On magnetic metals in our tests, it missed measured formation enthalpies by 0.08 eV per atom and volumes by 2% on average. Its competing phases and elements may have used any of our builds. Put on one zero, their energies agreed within 0.13 meV per atom in nine of ten, but about one magnetic run in fifty ended in another state."}, "notes": ["A learned potential took the relaxation's first steps, and DFT finished it. No distortion of lower symmetry was looked for, except any that an order of spins or orbitals brings, so the crystal may be unstable against one.", "The hull is built from a list of measured and predicted phases of these elements, in the same method. Most of those were relaxed by a learned potential and then loosely by DFT, which in a few left the potential's cell as it was.", "In our tests the cohesive energies of 22 transition metals missed by 0.4 eV per atom on average, and a compound carries its elements' errors in proportion.", "The states at the Fermi level are averaged over about 0.1 eV.", "A label such as Ni1 counts that element's sites, in the structure's order.", "The formation energy is relative to ferromagnetic fcc Ni, fcc Cu and diamond Ge.", "Our list of phases has no other structure of this formula, so none was compared.", "r²SCAN can give a metal moments that are too large, or that the real one lacks, and can choose the wrong order."], "caution": "Some of these results are doubtful; see the notes after them.", "structure": {"cell": {"a": 3.531, "c": 17.61}, "sites": [["Ni", "1a", 0, 0, 0], ["Ni", "2e", 0, 0.5, 0.5], ["Ni", "2g", 0, 0, 0.2001], ["Ni", "2g", 0, 0, 0.3998], ["Ni", "4i", 0, 0.5, 0.0987], ["Ni", "4i", 0, 0.5, 0.299], ["Cu", "1c", 0.5, 0.5, 0], ["Ge", "2h", 0.5, 0.5, 0.1967], ["Ge", "2h", 0.5, 0.5, 0.3993]], "relaxed_in": "r²SCAN", "before_relaxation": {"source": "a calculated one from the Alexandria database", "space_group": "P4/mmm", "cell": {"a": 3.575, "c": 17.807}, "sites": [["Ni", "1a", 0, 0, 0], ["Ni", "2e", 0, 0.5, 0.5], ["Ni", "2g", 0, 0, 0.2001], ["Ni", "2g", 0, 0, 0.3999], ["Ni", "4i", 0, 0.5, 0.0989], ["Ni", "4i", 0, 0.5, 0.2992], ["Cu", "1c", 0.5, 0.5, 0], ["Ge", "2h", 0.5, 0.5, 0.1969], ["Ge", "2h", 0.5, 0.5, 0.3993]]}}, "values": {"formation_energy_eV_per_atom": -0.174, "energy_above_hull_meV_per_atom": 22, "cohesive_energy_eV_per_atom": 4.63, "band_gap_eV": 0.0, "states_at_fermi_level_per_eV_per_atom": 0.7, "unenhanced_sommerfeld_coefficient_mJ_per_K2_per_mol_of_atoms": 1.66, "density_g_per_cm3": 9.34, "volume_Å3_per_atom": 10.98, "magnetic_order": "ferromagnetic", "kind_of_order_is_decided_in_this_method": false, "net_moment_μB_per_formula_unit": 3.44, "dimensions_of_bonding": 3, "is_polar": false, "nearest_neighbours_Å": {"Ni–Ge": 2.47, "Ni–Cu": 2.48, "Ni–Ni": 2.48}, "neighbours": {"Ni1": "8 Ni at 2.48 Å and 4 Cu at 2.50 Å [cuboctahedron]", "Ni2, Ni3, Ni4 and Ni6": "8 Ni at 2.48 to 2.51 Å and 4 Ge at 2.50 to 2.52 Å [cuboctahedron]", "Ni5": "2 Ge at 2.47 Å, 8 Ni (2 at 2.48, 4 at 2.50 and 2 at 2.51 Å) and 2 Cu at 2.48 Å [cuboctahedron]", "Cu": "12 Ni (8 at 2.48 and 4 at 2.50 Å) [cuboctahedron]", "Ge1 and Ge2": "12 Ni at 2.47 to 2.52 Å [cuboctahedron]"}, "shortest_distances_of_other_pairs_Å": {"Cu–Ge": 3.46, "Cu–Cu": 3.53, "Ge–Ge": 3.53}, "lowest_mixture_of_other_formulas": [{"formula": "Ni3Ge", "space_group": "Pm-3m", "share_of_atoms": 0.8, "formation_energy_eV_per_atom": -0.244, "structure_is_from": "the Materials Project"}, {"formula": "Ni", "share_of_atoms": 0.15}, {"formula": "Cu", "share_of_atoms": 0.05}], "energy_above_that_mixture_meV_per_atom": 22}, "notes_on_the_results": {"notes": ["The relaxed crystal is itself among the listed phases, one from Alexandria.", "The magnetic order is undecided, since the lowest states are too close to rank with confidence."]}, "run_times": {"relaxation_and_ground_state": ["The learned potential PET-OMat, first guess at the structure, which DFT may not use (20 atoms): 8 s on 4 vCPUs (AMD EPYC).", "r²SCAN single point, 16 runs (20 atoms): from 27 s (144 k-points, light settings) to 4.0 min (144 k-points, spin-polarised, light settings) on 4 vCPUs (Intel Xeon), summing to 31 min.", "r²SCAN single point, 26 runs (spin-polarised): from 15 s (20 atoms, 196 k-points, light settings) to 3.9 min (40 atoms, 484 k-points) on 16 vCPUs, summing to 34 min.", "r²SCAN relaxation (20 atoms, 256 k-points, spin-polarised, 6 steps): 40 s on 16 vCPUs (Intel Xeon).", "r²SCAN single point, 7 runs (40 atoms, spin-polarised, light settings): from 11 min to 23 min (both of those: 72 k-points) on 32 vCPUs (Intel Xeon), summing to 1.8 h.", "r²SCAN single point (40 atoms, 72 k-points, spin-polarised, light settings): 3.1 min on 16 vCPUs (Intel Xeon).", "r²SCAN single point, with its SCF unconverged, 4 runs (40 atoms, spin-polarised, light settings): from 4.6 min (72 k-points) to 13 min (81 k-points) on 16 vCPUs (Intel Xeon), summing to 34 min.", "r²SCAN single point with band energies (20 atoms, 968 k-points, bands at 130 k-points, spin-polarised): 2.0 min on 16 vCPUs (Intel Xeon).", "Together these used 80 vCPU-hours."]}}